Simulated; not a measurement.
{"series": "Mg on C's site in diamond, at each charge, as a scatterer of heat", "what_changes": "the charge", "about": "These values are gathered from the members' own records, and the series may have further members that aren't given here. A pair of members is compared in the methods that have both. The methods disagree on it if two put it in opposite orders, each by more than any stated margin, and it's otherwise too close to tell if one is within that margin. Signs are counted likewise. A percentage is null where the mean size is within the margin. Agreement between methods doesn't show that they're right.", "quantities": [{"quantity": "the thermal resistivity that 1e20 defects per cm³ add at 300 K, in m K/kW", "methods_and_checks": ["Each value is from VASP's force constants in that method, our T-matrix for one defect, and phono3py's Boltzmann equation, with our own sum over the three lowest branches. HSE06 and PBEsol take part of their force constants from r²SCAN, so the three aren't independent. Scattering by free carriers is left out, and for dopants that give them the measured added resistivity is typically four times r²SCAN's. For other impurities r²SCAN's is typically off by a factor of 1.6, either way. Both missed our pass mark of 1.5. Defects nearly always lower the conductivity, so the tally of signs says little here."], "members": [{"member": "a charge of +1", "r²SCAN": 1.28, "HSE06": 1.19, "PBEsol": 1.28}, {"member": "a charge of 0", "note": "It's rough in every method, for a reason that its own record gives.", "r²SCAN": 3.23, "HSE06": 2.87, "PBEsol": 3.04}, {"member": "a charge of −2", "r²SCAN": 1.24, "HSE06": 1.1, "PBEsol": 1.21}], "agreement": {"all methods": {"on_each_member's_sign": {"agree": 3, "disagree": 0}, "on_each_pair's_order": {"agree": 3, "disagree": 0}}, "HSE06 against r²SCAN": {"on_each_member's_sign": {"agree": 3, "disagree": 0}, "on_each_pair's_order": {"agree": 3, "disagree": 0}, "mean_difference": -0.197, "mean_absolute_difference_as_percent_of_the_mean_size": 10.3, "mean_absolute_difference_in_changes_between_members_as_percent_of_their_mean_size": 13.6}, "PBEsol against r²SCAN": {"on_each_member's_sign": {"agree": 3, "disagree": 0}, "on_each_pair's_order": {"agree": 3, "disagree": 0}, "mean_difference": -0.0733, "mean_absolute_difference_as_percent_of_the_mean_size": 3.8, "mean_absolute_difference_in_changes_between_members_as_percent_of_their_mean_size": 9.5}}}, {"quantity": "the fall in the conductivity, as a mean over directions, at 300 K with 1e20 defects per cm³, in per cent", "methods_and_checks": ["Each value is from VASP's force constants in that method, our T-matrix for one defect, and phono3py's Boltzmann equation, with our own sum over the three lowest branches. HSE06 and PBEsol take part of their force constants from r²SCAN, so the three aren't independent. Scattering by free carriers is left out, and for dopants that give them the measured added resistivity is typically four times r²SCAN's. For other impurities r²SCAN's is typically off by a factor of 1.6, either way. Both missed our pass mark of 1.5. Defects nearly always lower the conductivity, so the tally of signs says little here."], "members": [{"member": "a charge of +1", "r²SCAN": 74.3, "HSE06": 74.9, "PBEsol": 74.0}, {"member": "a charge of 0", "note": "It's rough in every method, for a reason that its own record gives.", "r²SCAN": 87.9, "HSE06": 87.8, "PBEsol": 87.1}, {"member": "a charge of −2", "r²SCAN": 73.7, "HSE06": 73.5, "PBEsol": 72.9}], "agreement": {"margin": 1.0, "all methods": {"on_each_member's_sign": {"agree": 3, "disagree": 0}, "on_each_pair's_order": {"agree": 2, "disagree": 0, "too_close_to_tell": 1}}, "HSE06 against r²SCAN": {"on_each_member's_sign": {"agree": 3, "disagree": 0}, "on_each_pair's_order": {"agree": 2, "disagree": 0, "too_close_to_tell": 1}, "mean_difference": 0.1, "mean_absolute_difference_as_percent_of_the_mean_size": 0.4, "mean_absolute_difference_in_changes_between_members_as_percent_of_their_mean_size": 5.6}, "PBEsol against r²SCAN": {"on_each_member's_sign": {"agree": 3, "disagree": 0}, "on_each_pair's_order": {"agree": 2, "disagree": 0, "too_close_to_tell": 1}, "mean_difference": -0.633, "mean_absolute_difference_as_percent_of_the_mean_size": 0.8, "mean_absolute_difference_in_changes_between_members_as_percent_of_their_mean_size": 3.5}}}, {"quantity": "the guest's mean stiffness against being moved alone, as a change in per cent from that of the atom that it replaces", "methods_and_checks": ["Each value is from VASP's force constants in that method, our T-matrix for one defect, and phono3py's Boltzmann equation, with our own sum over the three lowest branches. HSE06 and PBEsol take part of their force constants from r²SCAN, so the three aren't independent. Scattering by free carriers is left out, and for dopants that give them the measured added resistivity is typically four times r²SCAN's. For other impurities r²SCAN's is typically off by a factor of 1.6, either way. Both missed our pass mark of 1.5."], "members": [{"member": "a charge of +1", "r²SCAN": -48.0, "HSE06": -50.0, "PBEsol": -48.0}, {"member": "a charge of 0", "note": "It's rough in every method, for a reason that its own record gives.", "r²SCAN": -44.0, "HSE06": -47.0, "PBEsol": -45.0}, {"member": "a charge of −2", "r²SCAN": -28.0, "HSE06": -31.0, "PBEsol": -29.0}], "agreement": {"margin": 2.0, "all methods": {"on_each_member's_sign": {"agree": 3, "disagree": 0}, "on_each_pair's_order": {"agree": 3, "disagree": 0}}, "HSE06 against r²SCAN": {"on_each_member's_sign": {"agree": 3, "disagree": 0}, "on_each_pair's_order": {"agree": 3, "disagree": 0}, "mean_difference": -2.67, "mean_absolute_difference_as_percent_of_the_mean_size": 6.7, "mean_absolute_difference_in_changes_between_members_as_percent_of_their_mean_size": 5.0}, "PBEsol against r²SCAN": {"on_each_member's_sign": {"agree": 3, "disagree": 0}, "on_each_pair's_order": {"agree": 3, "disagree": 0}, "mean_difference": -0.667, "mean_absolute_difference_as_percent_of_the_mean_size": 1.7, "mean_absolute_difference_in_changes_between_members_as_percent_of_their_mean_size": 5.0}}}]}